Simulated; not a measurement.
{"formula": "BSb", "space_group": "F-43m", "property": "relaxed structure and ground state", "method": {"name": "r²SCAN", "program": "ABINIT 10.8.3", "in_general": "The crystal is relaxed with density functional theory in ABINIT, a plane-wave PAW code, using r²SCAN, a meta-GGA functional, with spin. DFT starts from a learned potential's guess (PET-MAD or PET-OMat) where that lies near the starting structure, and from the starting structure too where the guess goes far. A few collinear magnetic orders are tried wherever a moment survives, and the relaxation keeps the starting symmetry unless such an order lowers it. All this is at 0 K, for perfectly ordered crystals, without zero-point energy, spin–orbit coupling, a Hubbard U or long-range dispersion forces. ABINIT's PAW files are the JTH set, which was made with PBE."}, "values": {"volume_Å3_per_atom": 18.04, "density_g_per_cm3": 6.1, "formation_energy_eV_per_atom": 0.3, "band_gap_eV": 0.87, "least_direct_gap_eV": 2.89, "magnetic_order": "none"}, "structure": {"cell": {"a": 5.246}, "sites": [["B", "4a", 0, 0, 0], ["Sb", "4c", 0.25, 0.25, 0.25]], "relaxed_in": "r²SCAN", "starting_structure": "a calculated one from the Materials Project", "before_relaxation": {"space_group": "F-43m", "cell": {"a": 5.282}, "sites": [["B", "4a", 0, 0, 0], ["Sb", "4c", 0.25, 0.25, 0.25]]}}, "notes_on_the_results": {"notes": ["Relaxed BSb: space group F-43m, 2 atoms in the primitive cell, 18.04 Å³ per atom, 6.10 g/cm³", "Neighbours: B has 4 Sb at 2.27 Å. Sb has 4 B at 2.27 Å [SbB₄ tetrahedron]. The shortest Sb–Sb distance is 3.71 Å.", "Formation energy: 0.300 eV per atom, from α-rhombohedral B (space group R-3m) and rhombohedral Sb (space group R-3m).", "Magnetism: no moments survive from a start with parallel spins.", "Band gap (r²SCAN): 0.87 eV, indirect, from Γ to X. The least direct gap is 2.89 eV, at Γ."]}, "run_times": {"this_calculation": ["The learned potential PET-MAD, first guess at the structure, which DFT may not use (2 atoms): 13 s on 4 vCPUs (AMD EPYC).", "ABINIT, r²SCAN single point, 2 runs (2 atoms): 28 s (8×8×8 k-mesh) and 38 s (5×5×5 k-mesh, spin-polarised, light settings) on 16 vCPUs (AMD EPYC).", "The learned potential PET-OMat, finite-difference Hessian to precondition DFT's relaxation (2 atoms): 10 s on 4 vCPUs (AMD EPYC).", "ABINIT, r²SCAN relaxation (2 atoms, 7×7×7 k-mesh, 1 step): 26 s on 16 vCPUs (AMD EPYC).", "ABINIT, r²SCAN single point with band energies (2 atoms, 8×8×8 k-mesh, bands at 144 k-points): 41 s on 16 vCPUs (AMD EPYC).", "Together these used 37 vCPU-minutes."]}}